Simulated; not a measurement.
{"formula": "PdVF6", "space_group": "P-1", "property": "altermagnetism and spin splitting", "method": {"name": "r²SCAN+U (U = 1 eV on V)", "program": "dft", "known_error": "Its classing of a given order agreed with a second analysis for all 137 antiferromagnets in our tests, so it is as sure as the calculated order and structure."}, "notes": ["In the calculated order, spins are opposed in all of the Pd–V pairs at 3.72 Å and in none at 3.76 Å. The real crystal's pattern can be another.", "The remaining notes are on the crystal's structure and ground state.", "r²SCAN+U can choose the wrong magnetic order, or give one to a crystal that really has none.", "With a U, an order of the d orbitals can distort a crystal far more than it really does."], "caution": "The crystal's structure or ground state is in some doubt; see the notes after the results.", "structure": {"cell": {"a": 5.038, "b": 5.049, "c": 5.471, "alpha": 90.14, "beta": 116.81, "gamma": 119.74}, "sites": [["Pd", "1a", 0, 0, 0], ["V", "1g", 0, 0.5, 0.5], ["F", "2i", 0.1359, 0.7163, 0.26], ["F", "2i", 0.1438, 0.8756, 0.722], ["F", "2i", 0.4507, 0.5904, 0.7324]], "relaxed_in": "r²SCAN+U (U = 1 eV on V)", "starting_structure": "a calculated one from the Open Quantum Materials Database"}, "values": {"is_altermagnet": false, "largest_spin_moment_within_a_sphere_μB": 1.41}, "ground_state": {"method": "r²SCAN+U", "program": "dft", "energy_above_hull_meV_per_atom": 0, "magnetic_order": "antiferromagnetic"}, "notes_on_the_results": {"notes": ["It isn't an altermagnet, since a translation takes one spin's atoms to the other's, which makes the two spins' bands the same at every k-point. None of the orders that were searched is one.", "The remaining notes are on the crystal's structure and ground state.", "The crystal's relaxation began in space group R-3 with 8 atoms in the primitive cell, and didn't keep that symmetry.", "Against the structure on which the magnetic orders were first compared, the lowest one's relaxation strains the crystal by up to 1.7% and shifts atoms by up to 0.08 Å.", "The crystal has moments on Pd, which has no U, and in our tests on such compounds the gap in r²SCAN+U was typically a third of HSE06's."]}}